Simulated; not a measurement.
{"material": "amorphous SiO₂/largely crystalline HfO₂ with an oxide layer of 75% V and 25% Y", "family": "dipole layers between amorphous silica and largely crystalline hafnia", "design": {"dopant": "V", "codopant": "Y", "share": 25}, "added_cations_1e14_per_cm2": {"V": 5.44, "Y": 1.81}, "method": "Learned potentials made this structure. NEP89 quenched the two films, and PET-MAD relaxed them, and then, with every mass set to 25 u, melted the middle of the stack at 5000 K, held it at 3200 K for 4.5 ps, cooled it to 1400 K in 9 ps and then to 100 K, and relaxed it. r²SCAN at 500 eV (PAW, Γ point, dipole correction) then relaxed it for up to 12 steps, towards 0.12 eV/Å. Atoms tagged 0 stayed where the potentials put them, and those tagged 2 moved as one body. The undoped stacks' and crystalline oxides' values were calculated beforehand in the DFT code, with the same PAW files. A threshold shift is the vacuum step of a blank, which is the same stack with a layer of HfO₂, less this stack's.", "check_against_measurements": "This method missed its check: for six elements, differences between mean shifts were 0.32 V off, where 0.25 was allowed and predicting no change gives 0.44. That supports a large change's direction, and not its size. The other quantities are unchecked. No measured shift was compared for V. Measured with Y alone, in other stacks: −0.14 V for 0.1 nm of its oxide, and −0.22 V for 0.7 nm (Zheng et al., IEEE Transactions on Electron Devices, 2022).", "limits": "There is no silicon channel, gate metal or fixed charge, and the layer was put at the interface by hand. The potentials have no explicit long-range electrostatics. PET-MAD's energies favour large dipoles more than r²SCAN's do, so it probably exaggerates differences between layers. The slab's free faces can set its gap. The melt's height is fixed by an assumed volume for each oxide, which the added thickness mostly repeats.", "note": "This is one small glass. Its step scatters from glass to glass by 0.6 to 1.2 V, depending on the layer, so only the mean of many is a prediction. A state's shares are as the DFT code divides it among the atoms, and another division would give other shares.", "zero_of_the_shifts": "The blank only adds HfO₂ to HfO₂, which should shift nothing, yet its vacuum step lies 0.26 ± 0.05 V from that of the stack with no layer, for an unknown cause. So the zero of these shifts is unsure by about that much, and those from the blank were mostly more negative than the measured ones.", "threshold_shift_of_all_cells_V": {"mean": -0.318, "standard_error": 0.074, "cells": 126, "mean_from_the_stack_with_no_layer": -0.05}, "r2SCAN": {"vacuum_step_hafnia_less_silica_eV": -2.584, "slab_gap_eV": 1.006, "highest_filled_state_shares": {"Si": 0.04, "O": 0.94, "Hf": 0.0, "V": 0.0, "Y": 0.01}, "lowest_empty_state_shares": {"Si": 0.0, "O": 0.24, "Hf": 0.01, "V": 0.75, "Y": 0.0}, "threshold_shift_V": 1.191, "largest_force_left_eV_per_angstrom": 0.142, "dopants": {"V": {"effective_coordination_number": 3.71, "oxygen_bond_angstrom": 1.719, "share_of_its_oxygens_on_Si": 0.0, "share_of_its_oxygens_on_Hf": 0.52}, "Y": {"effective_coordination_number": 4.51, "oxygen_bond_angstrom": 2.216, "share_of_its_oxygens_on_Si": 0.2, "share_of_its_oxygens_on_Hf": 0.3}}, "Si_O_Si_bridges": 47, "oxygens_on_one_Si": 2, "O_O_bonds": 0}, "structure_from_the_learned_potentials": {"cell_angstrom": [10.5, 10.5, 30.0], "elements": "Si O O O O O O O O O Si Si O Si O O O O O Si O O Si Si Si O O Si O O O O O Si Si Si Si O O O Si O Si O O Si O Si O O O O O O O Si Si O O Si O Si Si O O Si O O O O O Si Hf Hf O Hf Hf O O O Hf O Hf O O O O O O O O O O O Hf Hf O O O O O O O O O O O Hf O O O Hf O Hf Hf O Hf O O Hf O Hf Hf O O Hf O O Hf O O Hf Hf O Hf O O O Hf O Hf O O Hf O V O O O O O O O O O O O V V V O Y V Y O O O O O V", "tags": "01001000000011111010000110011010001111010101011010101011001001100001111011121212221222222221112211222112122112121211121212221112211121211112122111111111111111111111111111", "positions_angstrom": [[1.001, 0.464, 6.34], [0.763, 9.296, 10.058], [0.733, 9.462, 5.714], [10.414, 1.648, 5.999], [2.675, 8.717, 11.829], [9.079, 9.995, 8.678], [3.467, 5.588, 7.553], [7.79, 6.24, 5.352], [2.524, 7.428, 5.727], [0.857, 7.606, 7.665], [3.625, 1.691, 6.804], [9.263, 5.832, 5.935], [9.436, 1.95, 12.352], [4.17, 9.253, 11.613], [6.854, 1.223, 12.298], [7.528, 3.802, 12.232], [7.161, 6.453, 11.773], [1.061, 4.887, 7.902], [3.831, 0.456, 17.132], [0.24, 6.236, 8.295], [2.949, 3.075, 7.291], [9.174, 3.035, 8.032], [0.988, 7.881, 6.063], [8.014, 5.132, 11.449], [2.316, 4.134, 11.327], [4.939, 6.402, 5.404], [7.831, 2.153, 5.974], [0.356, 1.562, 11.658], [10.434, 6.565, 9.819], [4.55, 7.909, 7.484], [4.926, 1.625, 10.542], [6.599, 3.22, 8.032], [0.977, 0.293, 7.946], [2.572, 4.368, 8.165], [7.948, 2.283, 11.792], [0.052, 10.453, 9.195], [0.18, 6.392, 11.404], [7.396, 8.889, 10.51], [10.41, 6.859, 5.342], [5.278, 8.162, 12.06], [3.802, 6.824, 6.519], [7.931, 2.256, 10.169], [9.294, 2.764, 6.408], [7.985, 4.787, 9.837], [5.089, 1.95, 6.136], [6.419, 7.666, 11.038], [2.741, 4.048, 9.738], [7.906, 3.385, 9.009], [1.418, 2.787, 11.744], [3.947, 0.714, 8.037], [4.434, 0.025, 12.541], [9.305, 6.053, 7.559], [0.035, 1.285, 10.098], [6.349, 5.993, 7.514], [1.483, 5.505, 11.521], [5.218, 1.402, 12.193], [7.565, 9.588, 9.008], [6.233, 4.165, 5.577], [0.283, 7.852, 12.131], [6.339, 5.727, 5.908], [6.504, 0.295, 8.782], [4.949, 0.511, 9.327], [1.135, 9.152, 11.624], [2.498, 0.951, 5.892], [7.126, 8.416, 7.989], [6.422, 2.822, 6.445], [9.533, 4.225, 5.683], [9.479, 5.508, 12.003], [5.654, 7.05, 9.759], [3.489, 4.328, 12.35], [4.427, 9.639, 10.044], [5.906, 7.376, 8.219], [1.861, 2.757, 20.572], [8.812, 2.608, 20.567], [2.244, 2.939, 16.14], [8.849, 7.045, 24.229], [5.377, 8.056, 20.507], [1.846, 8.299, 22.644], [8.863, 6.376, 19.071], [1.849, 0.325, 22.839], [3.598, 9.712, 23.128], [5.348, 8.3, 22.646], [7.05, 5.387, 19.376], [0.101, 5.895, 24.652], [3.598, 3.088, 24.599], [8.848, 5.573, 22.843], [0.098, 8.335, 24.601], [5.347, 3.049, 22.643], [7.094, 3.087, 24.599], [7.098, 8.338, 24.604], [3.6, 0.648, 24.653], [1.28, 5.317, 14.837], [5.565, 7.637, 16.219], [7.486, 9.221, 17.652], [3.598, 4.46, 23.128], [0.098, 9.71, 23.131], [0.173, 1.618, 20.744], [3.952, 5.412, 17.12], [0.099, 3.087, 24.597], [7.097, 0.648, 24.657], [1.849, 3.05, 22.643], [7.246, 9.417, 20.784], [0.089, 4.156, 20.915], [3.599, 5.898, 24.655], [3.53, 4.178, 20.979], [8.847, 8.3, 22.646], [5.35, 0.324, 22.839], [0.18, 0.099, 19.298], [5.236, 1.474, 18.843], [5.347, 5.574, 22.84], [5.408, 6.65, 18.969], [7.098, 9.71, 23.133], [4.787, 2.382, 13.342], [1.85, 7.045, 24.226], [5.274, 2.786, 20.553], [8.654, 3.806, 18.953], [6.946, 0.275, 19.162], [8.847, 0.323, 22.844], [3.593, 9.417, 20.984], [5.349, 1.795, 24.226], [7.107, 6.891, 20.809], [8.848, 1.796, 24.228], [5.348, 7.045, 24.229], [7.097, 5.899, 24.653], [8.106, 8.597, 15.38], [3.565, 0.136, 19.183], [1.935, 3.98, 18.948], [0.099, 0.648, 24.653], [1.849, 1.797, 24.226], [0.136, 6.9, 20.839], [0.089, 9.459, 20.986], [1.902, 8.014, 20.533], [7.097, 4.461, 23.128], [10.175, 7.269, 16.382], [0.099, 4.461, 23.127], [3.523, 1.596, 20.66], [7.119, 4.141, 21.019], [6.984, 1.634, 20.71], [8.885, 7.93, 20.538], [1.851, 5.575, 22.836], [0.157, 5.444, 19.346], [3.594, 8.339, 24.598], [8.847, 3.049, 22.644], [3.664, 5.465, 19.253], [5.02, 2.686, 16.059], [1.262, 2.901, 17.419], [5.931, 10.418, 15.627], [9.605, 8.827, 18.767], [6.885, 5.118, 17.199], [5.368, 5.267, 14.921], [0.3, 4.694, 17.332], [1.848, 6.536, 19.033], [1.726, 1.503, 18.691], [5.255, 9.462, 19.05], [0.863, 0.124, 12.298], [10.305, 2.229, 16.952], [7.085, 1.47, 17.307], [5.302, 1.285, 16.805], [9.338, 8.7, 16.949], [10.49, 5.55, 15.787], [1.902, 9.415, 19.034], [3.712, 3.825, 14.356], [6.656, 8.973, 16.134], [8.306, 3.281, 16.868], [8.868, 0.971, 19.18], [9.157, 4.675, 15.279], [5.319, 4.146, 19.153], [3.649, 6.904, 20.735], [10.217, 9.986, 16.635], [5.447, 5.844, 16.446]]}, "structure_after_r2SCAN": {"cell_angstrom": [10.5, 10.5, 30.0], "elements": "Si O O O O O O O O O Si Si O Si O O O O O Si O O Si Si Si O O Si O O O O O Si Si Si Si O O O Si O Si O O Si O Si O O O O O O O Si Si O O Si O Si Si O O Si O O O O O Si Hf Hf O Hf Hf O O O Hf O Hf O O O O O O O O O O O Hf Hf O O O O O O O O O O O Hf O O O Hf O Hf Hf O Hf O O Hf O Hf Hf O O Hf O O Hf O O Hf Hf O Hf O O O Hf O Hf O O Hf O V O O O O O O O O O O O V V V O Y V Y O O O O O V", "tags": "01001000000011111010000110011010001111010101011010101011001001100001111011121212221222222221112211222112122112121211121212221112211121211112122111111111111111111111111111", "positions_angstrom": [[1.001, 0.464, 6.34], [0.749, 9.291, 10.078], [0.733, 9.462, 5.714], [10.414, 1.648, 5.999], [2.697, 8.763, 11.852], [9.079, 9.995, 8.678], [3.467, 5.588, 7.553], [7.79, 6.24, 5.352], [2.524, 7.428, 5.727], [0.857, 7.606, 7.665], [3.625, 1.691, 6.804], [9.263, 5.832, 5.935], [9.519, 2.032, 12.365], [4.196, 9.282, 11.63], [6.965, 1.164, 12.256], [7.54, 3.8, 12.242], [7.14, 6.437, 11.763], [1.061, 4.887, 7.902], [5.216, 1.015, 16.665], [0.24, 6.236, 8.295], [2.949, 3.075, 7.291], [9.174, 3.035, 8.032], [0.988, 7.881, 6.063], [8.022, 5.137, 11.432], [2.41, 4.106, 11.33], [4.939, 6.402, 5.404], [7.831, 2.153, 5.974], [0.432, 1.568, 11.669], [10.537, 6.509, 9.849], [4.55, 7.909, 7.484], [4.976, 1.628, 10.534], [6.599, 3.22, 8.032], [0.977, 0.293, 7.946], [2.572, 4.368, 8.165], [8.014, 2.285, 11.784], [0.056, 10.454, 9.198], [0.24, 6.335, 11.435], [7.398, 8.887, 10.513], [10.41, 6.859, 5.342], [5.281, 8.158, 12.064], [3.802, 6.824, 6.519], [7.976, 2.265, 10.172], [9.294, 2.764, 6.408], [7.983, 4.789, 9.835], [5.089, 1.95, 6.136], [6.417, 7.669, 11.029], [2.709, 4.041, 9.727], [7.906, 3.385, 9.009], [1.563, 2.731, 11.771], [3.947, 0.714, 8.037], [4.507, 0.05, 12.557], [9.305, 6.053, 7.559], [0.069, 1.281, 10.121], [6.349, 5.993, 7.514], [1.503, 5.406, 11.681], [5.325, 1.391, 12.159], [7.565, 9.588, 9.008], [6.233, 4.165, 5.577], [0.35, 7.805, 12.155], [6.339, 5.727, 5.908], [6.504, 0.295, 8.782], [4.955, 0.515, 9.317], [1.145, 9.142, 11.635], [2.498, 0.951, 5.892], [7.126, 8.416, 7.989], [6.422, 2.822, 6.445], [9.533, 4.225, 5.683], [9.477, 5.51, 11.992], [5.647, 7.055, 9.759], [3.757, 4.389, 12.102], [4.436, 9.656, 10.061], [5.906, 7.376, 8.219], [3.24, 3.233, 20.117], [10.188, 3.085, 20.083], [3.626, 3.476, 15.782], [10.25, 7.51, 23.764], [6.788, 8.544, 20.041], [3.246, 8.765, 22.18], [10.271, 6.829, 18.633], [3.25, 0.79, 22.374], [4.999, 10.177, 22.663], [6.749, 8.765, 22.182], [8.449, 5.86, 18.9], [1.502, 6.361, 24.188], [4.999, 3.554, 24.135], [10.249, 6.038, 22.378], [1.499, 8.8, 24.136], [6.748, 3.514, 22.178], [8.495, 3.553, 24.134], [8.498, 8.803, 24.139], [5.0, 1.114, 24.188], [2.75, 5.893, 14.507], [7.112, 8.096, 15.644], [8.884, 9.718, 17.171], [4.999, 4.925, 22.663], [1.499, 10.175, 22.666], [1.561, 2.092, 20.266], [5.327, 5.981, 16.684], [1.5, 3.552, 24.133], [8.498, 1.113, 24.193], [3.25, 3.515, 22.178], [8.639, 9.887, 20.316], [1.461, 4.627, 20.449], [5.0, 6.363, 24.191], [4.928, 4.66, 20.517], [10.248, 8.765, 22.182], [6.751, 0.789, 22.374], [1.556, 0.574, 18.803], [6.637, 1.984, 18.376], [6.748, 6.039, 22.375], [6.818, 7.152, 18.52], [8.499, 10.176, 22.668], [5.006, 2.444, 13.28], [3.251, 7.51, 23.762], [6.657, 3.277, 20.082], [9.944, 4.239, 18.443], [8.327, 0.774, 18.699], [10.248, 0.789, 22.379], [4.998, 9.904, 20.52], [6.75, 2.26, 23.762], [8.504, 7.354, 20.357], [10.249, 2.261, 23.763], [6.749, 7.51, 23.764], [8.498, 6.364, 24.188], [9.662, 9.275, 14.907], [4.967, 0.631, 18.693], [3.302, 4.489, 18.515], [1.5, 1.113, 24.189], [3.25, 2.262, 23.762], [1.547, 7.387, 20.397], [1.49, 9.933, 20.517], [3.308, 8.524, 20.074], [8.498, 4.926, 22.663], [11.607, 7.862, 15.995], [1.5, 4.926, 22.663], [4.901, 2.082, 20.173], [8.514, 4.618, 20.551], [8.361, 2.109, 20.259], [10.273, 8.39, 20.09], [3.252, 6.04, 22.372], [1.586, 5.96, 18.918], [4.995, 8.804, 24.134], [10.248, 3.514, 22.18], [5.074, 5.982, 18.799], [6.468, 3.205, 15.54], [2.601, 3.418, 17.014], [7.328, 10.894, 15.159], [10.959, 9.293, 18.331], [8.234, 5.598, 16.702], [6.621, 5.696, 14.445], [1.691, 5.25, 16.91], [3.262, 7.06, 18.584], [3.076, 2.015, 18.206], [6.65, 9.961, 18.583], [0.853, 0.108, 12.323], [11.64, 2.818, 16.479], [8.466, 1.952, 16.838], [6.7, 1.808, 16.305], [10.766, 9.304, 16.51], [11.915, 6.144, 15.397], [3.304, 9.925, 18.579], [4.718, 4.37, 13.925], [8.133, 9.49, 15.612], [9.624, 3.795, 16.314], [10.244, 1.445, 18.732], [10.604, 5.28, 14.836], [6.706, 4.639, 18.684], [5.058, 7.397, 20.289], [11.71, 10.603, 16.39], [6.81, 6.328, 15.929]]}, "run_times": ["melt and quench of 2 cells with the learned potential PET-MAD, 64 runs (170 atoms): 2,615 to 6,395 s each on 4 vCPUs (AMD EPYC, Intel Xeon).", "r²SCAN relaxation, 128 runs (170 atoms): 99 to 728 s each on 16 vCPUs (AMD EPYC, Intel Xeon).", "HSE06 single point, 4 runs (170 atoms): 606 to 1,028 s each on 16 vCPUs (AMD EPYC, Intel Xeon)."]}